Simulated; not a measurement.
{"formula": "TaNb5C4", "space_group": "C2/m", "property": "surface energy and work function", "of": {"face": "(0 0 1)", "terminations": ["Nb, with Nb at 1.05 Å and C at 1.51 Å beneath it as cut", "Nb, with C at 0.46 Å beneath it as cut"]}, "method": {"name": "r²SCAN on a slab", "program": "dft", "known_error": "In our r²SCAN tests, work functions were 0.2 eV too low on average and up to 0.7 (37 faces of 16 crystals), and five elements' mean surface energies within 21% of measurement; compounds' are untested."}, "notes": ["The surface stress is rough: in our test on one face of a metal, it went from 0.8 to 1.9 N/m with the mesh and the thickness.", "The cut breaks 37.3 Nb–Nb (3.16 to 3.25 Å), 9.3 Nb–C (2.21 Å) and 4.7 Ta–Nb (3.13 Å) bonds per nm², for the two new faces together.", "The slab's two sides differ, so its energy and stress are their means, and any pair of numbers is in the order of the terminations.", "The slab is bare and stoichiometric. A learned potential (PET-OMat) chose its cut and starting positions, from which r²SCAN relaxed it, with its middle held. A reconstruction may have been missed, and no other thickness was tried.", "The values leave out spin–orbit coupling."], "structure": {"cell": {"a": 13.698, "b": 3.128, "c": 6.27, "beta": 103.81}, "sites": [["Ta", "2a", 0, 0, 0], ["Nb", "2c", 0, 0, 0.5], ["Nb", "4i", 0.3333, 0, 0.6725], ["Nb", "4i", 0.3338, 0, 0.155], ["C", "4i", 0.1662, 0, 0.0859], ["C", "4i", 0.4969, 0, 0.7483]], "relaxed_in": "r²SCAN", "starting_structure": "a calculated one from the Alexandria database", "slab": {"atoms": 30, "thickness_A": 18.3, "surface_cell": {"a": 3.13, "b": 7.03, "gamma": 77.1}}}, "values": {"mean_surface_energy_J_per_m2": 2.87, "work_function_eV": [3.62, 4.03], "mean_tensile_surface_stress_averaged_over_directions_N_per_m": 0.9, "outer_atoms_move_out_from_slab_middle_A": [{"Nb": -0.17}, {"Nb": -0.08}]}, "ground_state": {"method": "r²SCAN", "program": "dft", "energy_above_hull_meV_per_atom": 56, "magnetic_order": "none"}, "notes_on_the_results": {"notes": ["Another cut of this face gives 2.79 J/m²."]}, "run_times": {"this_property": ["The learned potential PET-OMat, first guess at the structure, which DFT may not use (10 atoms): 13 s on 4 vCPUs (AMD EPYC).", "The learned potential PET-OMat, screening and relaxations of candidate slabs, 4 runs (at most 112 atoms): from 44 s (1 face) to 5.8 min (17 faces) on 16 vCPUs (AMD EPYC), summing to 9.3 min.", "r²SCAN relaxation in a fixed cell (20 atoms, 72 k-points, cell with vacuum, 5 steps): 61 s on 4 vCPUs (Intel Xeon 6975P-C).", "r²SCAN relaxation in a fixed cell, 2 runs (60 atoms, cell with vacuum): 6 s (36 k-points, 6 steps) and 6 s (30 k-points, 7 steps) on one H100 GPU.", "r²SCAN single point, 2 runs: 45 s (20 atoms, 162 k-points, cell with vacuum) and 73 s (10 atoms, 1,620 k-points) on 4 vCPUs.", "r²SCAN single point, 2 runs: 4 s (20 atoms, 819 k-points) and 5 s (60 atoms, 72 k-points, cell with vacuum) on one H100 GPU.", "r²SCAN single point, 2 runs: 55 s (20 atoms, 792 k-points) and 78 s (60 atoms, 63 k-points, cell with vacuum) on 16 vCPUs.", "r²SCAN relaxation in a fixed cell (30 atoms, 72 k-points, cell with vacuum, 6 steps): 52 s on 16 vCPUs (AMD EPYC).", "r²SCAN single point, 2 runs: 19 s (10 atoms, 1,584 k-points) and 63 s (30 atoms, 144 k-points, cell with vacuum) on 16 vCPUs (AMD EPYC).", "Together these used 3.9 vCPU-hours and 21 s of an H100.", "These runs were for 4 cuts of its faces together."]}}